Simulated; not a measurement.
{"formula": "TaV2B6", "space_group": "P6/mmm", "property": "surface energy and work function", "of": {"face": "(0 0 0 1)", "terminations": ["TaV2, with 6 B at 1.57 Å beneath it as cut", "6 B, with TaV2 at 1.57 Å beneath it as cut"]}, "method": {"name": "r²SCAN on a slab", "program": "dft", "known_error": "In our r²SCAN tests, work functions were 0.2 eV too low on average and up to 0.7 (37 faces of 16 crystals), and five elements' mean surface energies within 21% of measurement; compounds' are untested."}, "notes": ["The surface stress is rough: in our test on one face of a metal, it went from 0.8 to 1.9 N/m with the mesh and the thickness.", "The cut breaks 50.5 V–B (2.34 Å), 25.2 Ta–B (2.36 Å), 8.4 V–V (3.13 Å) and 4.2 Ta–Ta (3.13 Å) bonds per nm², for the two new faces together.", "The slab's two sides differ, so its energy and stress are their means, and any pair of numbers is in the order of the terminations.", "The slab is bare and stoichiometric. A learned potential (PET-OMat) chose its cut and starting positions, from which r²SCAN relaxed it, with its middle held. A reconstruction may have been missed, and no other thickness was tried.", "The values leave out spin–orbit coupling."], "structure": {"cell": {"a": 5.24, "c": 3.133}, "sites": [["Ta", "1a", 0, 0, 0], ["V", "2c", "1/3", "2/3", 0], ["B", "6k", 0.3375, 0, 0.5]], "relaxed_in": "r²SCAN", "starting_structure": "a calculated one from the Alexandria database", "slab": {"atoms": 36, "thickness_A": 12.5, "surface_cell": {"a": 5.24, "b": 5.24, "gamma": 120.0}}}, "values": {"mean_surface_energy_J_per_m2": 3.15, "work_function_eV": [4.68, 6.24], "mean_tensile_surface_stress_averaged_over_directions_N_per_m": 2.8, "outer_atoms_move_out_from_slab_middle_A": [{"Ta": -0.04, "V": -0.19}, {"B": -0.03}]}, "ground_state": {"method": "r²SCAN", "program": "dft", "energy_above_hull_meV_per_atom": 37, "magnetic_order": "none"}, "run_times": {"this_property": ["The learned potential PET-OMat, first guess at the structure, which DFT may not use (9 atoms): 8 s on 4 vCPUs (AMD EPYC).", "The learned potential PET-OMat, screening and relaxations of candidate slabs, 3 runs (at most 112 atoms): from 37 s (1 face) to 3.8 min (13 faces) on 16 vCPUs, summing to 5.3 min.", "r²SCAN relaxation in a fixed cell, 3 runs (cell with vacuum): from 19 s (36 atoms, 49 k-points, 6 steps) to 59 s (54 atoms, 36 k-points, 5 steps) on 16 vCPUs (Intel Xeon), summing to 1.8 min.", "r²SCAN single point, 3 runs (cell with vacuum): from 14 s (36 atoms, 121 k-points) to 46 s (54 atoms, 81 k-points) on 16 vCPUs (Intel Xeon), summing to 87 s.", "r²SCAN single point, 3 runs (9 atoms): from 14 s (2,541 k-points) to 53 s (2,970 k-points) on 4 vCPUs (Intel Xeon), summing to 1.9 min.", "Together these used 2.4 vCPU-hours.", "These runs were for 3 cuts of its faces together."]}}